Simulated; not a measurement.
{"formula": "Zn2PN3", "space_group": "Cmc2_1", "property": "an insulator's quasiparticle gap, as photoemission measures it", "method": {"name": "a repeat of G₀W₀, starting from the crystal as relaxed in r²SCAN", "program": "VASP 6.6.1", "settings": {"start": "r²SCAN"}, "as_run": ["G₀W₀ was repeated only on a coarser k-mesh and with the smaller bases, with no estimate of the repeat's own error. The corrections for finer meshes and for the largest basis are our DFT code's in both results, and are unchecked."], "by_quantity": ["band gap, least direct gap: G₀W₀ from r²SCAN"], "the_first_calculation_in_general": "One step of many-body perturbation theory corrects a starting functional's band edges for screened exchange and correlation. Excitons, phonons and spin–orbit coupling, which usually lower absorption edges, are left out. Started from r²SCAN it averaged 0.1 eV above 24 simple solids' measured gaps, and started from HSE06 0.3, scattering by 0.2. From r²SCAN, shallow filled d levels left gaps too narrow, by 1.4 eV in CuCl and 0.5 in ZnO, probably partly because our basis is incomplete. Our DFT code calculates the quasiparticle levels. Our own scripts extrapolate them in plane waves and k-points, interpolate the corrections onto the crystal's denser bands, and for heavy atoms may estimate spin–orbit coupling from its effect in r²SCAN."}, "caution": "Some of these results are doubtful; see the notes after them.", "structure": {"cell": {"a": 9.329, "b": 5.448, "c": 4.931}, "sites": [["Zn", "8b", 0.165, 0.1593, 0], ["P", "4a", 0, 0.3401, 0.4871], ["N", "4a", 0, 0.3811, 0.8335], ["N", "8b", 0.1445, 0.1958, 0.4043]], "relaxed_in": "r²SCAN", "starting_structure": "a calculated one from the Materials Project"}, "values": {"band_gap_by_G₀W₀_from_r²SCAN_in_eV": 4.43, "least_direct_gap_by_G₀W₀_from_r²SCAN_in_eV": 5.25, "excess_of_the_least_direct_gap_over_the_band_gap_by_G₀W₀_from_r²SCAN_in_eV": 0.82}, "notes_on_the_results": {"notes": ["VASP repeated G₀W₀ from r²SCAN on the ground state's structure, with its own PAW files, on 8 k-points. A band edge lies off that mesh, so the two codes are taken to differ there as they do on it. VASP also repeated the runs that extrapolate the basis, up to a cutoff of 165 eV in the screening, on a coarse mesh. The corrections for finer meshes and higher cutoffs are our DFT code's.", "Band gap by G₀W₀: 4.43 eV with VASP's runs in place of those of our DFT code, against 4.42 from our DFT code alone. The least direct gap is 5.25 eV, against 5.24.", "G₀W₀ was repeated only on a coarser k-mesh and with the smaller bases, with no estimate of the repeat's own error. The corrections for finer meshes and for the largest basis are our DFT code's in both results, and are unchecked."]}, "run_times": {"this_calculation": ["VASP, G₀W₀@r²SCAN quasiparticle energies with their ground state, 3 runs (12 atoms, 2×2×2 k-mesh): from 3.7 min (352 bands, 100 eV screening cutoff) to 8.0 min (656 bands, 165 eV screening cutoff) on 16 vCPUs, summing to 17 min."]}}